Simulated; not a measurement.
{"formula": "Au7GaGe2", "space_group": "Cmmm", "property": "band gap", "method": {"name": "HSE06, without phonons or spin–orbit coupling", "program": "dft", "known_error": "In our tests HSE06 closed several narrow gaps, of up to 0.3 eV, and an optical one of 0.75 eV. A zero can also be false where the real crystal has a lower symmetry."}, "structure": {"cell": {"a": 7.374, "b": 16.217, "c": 3.263}, "sites": [["Au", "2a", 0, 0, 0], ["Au", "4j", 0, 0.2775, 0.5], ["Au", "8p", 0.1873, 0.3992, 0], ["Ga", "2c", 0.5, 0, 0.5], ["Ge", "4i", 0, 0.1623, 0]], "relaxed_in": "r²SCAN", "starting_structure": "a calculated one from the Alexandria database"}, "values": {"band_gap_eV": 0.0, "band_gap_with_spin_orbit_eV": null}, "ground_state": {"method": "r²SCAN", "program": "dft", "energy_above_hull_meV_per_atom": 61, "band_gap_eV": 0.0, "band_gap_with_spin_orbit_eV": 0.0, "magnetic_order": "none"}, "notes_on_the_results": {"notes": ["HSE06 with spin–orbit coupling wasn't run, since so plain a metal would have no gap with it either."]}, "run_times": {"this_property": ["HSE06 single point with band energies (10 atoms, 80 k-points, bands at 12 k-points): 40 s on 16 vCPUs (AMD EPYC)."]}}